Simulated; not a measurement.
{"formula": "Li2UO4", "space_group": "Pnma", "property": "Seebeck coefficient against doping and temperature", "of": {"carriers": "electrons"}, "method": {"name": "Boltzmann equation at a constant relaxation time, on HSE06's bands with spin–orbit coupling, as our own script fitted them to its levels and r²SCAN's", "program": "The DFT code and BoltzTraP2 26.3.1", "known_error": "In our only tests with gaps over 1 eV in r²SCAN, on three oxides and TiCoSb, whose gaps reach 2.2 eV, it fell short of all 14 measured coefficients, typically by a third."}, "notes": ["BoltzTraP2 interpolated the bands from 68 k-points that symmetry leaves distinct, and misses further points near the edges by about 1 meV.", "Each mass is that of one parabolic band with as many electrons and the same conductivity or Seebeck coefficient.", "While one sign of carrier conducts, the coefficient depends on how the relaxation time changes with energy, and not on its length. The second set of values has scattering in proportion to the density of states, which in doped crystals missed measurements by more, nearly always falling short, and sometimes had the wrong sign.", "Doping only moves the Fermi level in the static crystal's bands, which is crude at 10²¹ per cm³. Phonon drag and polarons are left out, and whether the crystal can be so doped or so heated isn't calculated.", "The remaining notes are on the crystal's structure and ground state.", "Where empty 5f levels set the gap, that in r²SCAN can be far narrower than a hybrid functional's, and we haven't tested it against measurement.", "With spin–orbit coupling a gap in r²SCAN is usually too narrow, so it needn't be nearer the real one than the gap without."], "caution": "Some of these results are doubtful; see the notes after them.", "values": {"net_doping_per_cm3": [1e+18, 1e+19, 1e+20, 1e+21], "seebeck_coefficient_microvolt_per_K": {"300 K": [-770, -572, -374, -181], "600 K": [-827, -629, -430, -231], "900 K": [-851, -653, -454, -254]}, "seebeck_coefficient_with_scattering_by_density_of_states_microvolt_per_K": {"300 K": [-722, -523, -325, -130], "600 K": [-791, -593, -394, -195], "900 K": [-835, -637, -439, -241]}, "seebeck_coefficient_by_axis_microvolt_per_K": {"a": {"300 K": [-751, -553, -357, -180], "600 K": [-829, -630, -432, -235], "900 K": [-851, -652, -454, -254]}, "b": {"300 K": [-772, -573, -375, -181], "600 K": [-825, -627, -428, -229], "900 K": [-849, -651, -452, -252]}, "c": {"300 K": [-769, -571, -373, -182], "600 K": [-829, -631, -432, -234], "900 K": [-853, -655, -456, -256]}}, "conductivity_over_relaxation_time_1e18_per_ohm_m_s": {"300 K": [0.004, 0.04, 0.4, 3.5], "600 K": [0.0021, 0.021, 0.21, 1.9], "900 K": [0.0013, 0.013, 0.13, 1.2]}, "conductivity_over_relaxation_time_by_axis_1e18_per_ohm_m_s": {"a": {"300 K": [7.4e-05, 0.00074, 0.0072, 0.058], "600 K": [3.6e-05, 0.00036, 0.0036, 0.033], "900 K": [2.3e-05, 0.00023, 0.0023, 0.022]}, "b": {"300 K": [0.0065, 0.065, 0.64, 5.8], "600 K": [0.0033, 0.033, 0.33, 3.1], "900 K": [0.0021, 0.021, 0.21, 2.0]}, "c": {"300 K": [0.0055, 0.055, 0.54, 4.8], "600 K": [0.0029, 0.028, 0.28, 2.6], "900 K": [0.0018, 0.018, 0.18, 1.7]}}, "fermi_level_above_the_conduction_band_bottom_eV": {"300 K": [-0.18, -0.12, -0.06, 0.0], "600 K": [-0.42, -0.3, -0.18, -0.06], "900 K": [-0.68, -0.5, -0.32, -0.14]}, "conductivity_mass_in_electron_masses": {"300 K": [7.0, 7.0, 7.1, 8.0], "600 K": [14, 14, 14, 15], "900 K": [21, 21, 22, 23]}, "seebeck_mass_in_electron_masses": {"300 K": [8.5, 8.5, 8.5, 8.2], "600 K": [6.6, 6.6, 6.6, 6.2], "900 K": [5.3, 5.3, 5.3, 5.0]}, "highest_power_factor_over_relaxation_time_1e10_W_per_m_K2_s": {"300 K": 12, "600 K": 10, "900 K": 8.0}, "doping_at_that_power_factor_per_cm3": {"300 K": 1e+21, "600 K": 1e+21, "900 K": 1e+21}, "seebeck_coefficient_at_that_power_factor_microvolt_per_K": {"300 K": -181, "600 K": -231, "900 K": -254}, "gap_of_these_bands_eV": 3.55}, "structure": {"cell": {"a": 10.513, "b": 6.061, "c": 5.11}, "sites": [["Li", "4a", 0, 0, 0], ["Li", "4c", 0.0746, 0.25, 0.4566], ["U", "4c", 0.262, 0.25, 0.0114], ["O", "4c", 0.1033, 0.25, 0.8212], ["O", "4c", 0.413, 0.25, 0.2201], ["O", "8d", 0.1636, 0.0142, 0.2653]], "relaxed_in": "r²SCAN", "starting_structure": "a measured one from the Crystallography Open Database"}, "ground_state": {"method": "r²SCAN", "program": "dft", "energy_above_hull_meV_per_atom": 0, "magnetic_order": "none"}, "notes_on_the_results": {"notes": ["The electrons are so heavy that they may hop rather than move in bands, which the calculation assumes.", "The bands are r²SCAN's, corrected by a fit to HSE06's own levels at 50 k-points. Near the edges the fit misses a point that is left out of it by about 9 meV, on average.", "The bands have a gap of 3.55 eV, against a gap of 1.95 eV in r²SCAN with spin–orbit coupling. HSE06 places f bands only roughly, so these results would be unreliable if the narrow f bands of U lay near a band edge, which this calculation doesn't tell.", "Within 0.3 eV of their bottom, the conduction bands have minima at the zone-boundary point k = (0.5, 0.5, 0.5) (one valley, shared by 2 bands), at the zone-boundary point k = (0.5, 0.5, 0.5) (one valley, shared by 2 bands, 0.02 eV higher), at Γ (one valley, 0.08 eV higher), at Γ (one valley, 0.10 eV higher) and further off at other points. Here k is in the reciprocal axes of the conventional cell. Near the conduction band's bottom the fit misses one of HSE06's own levels by 26 meV, so a valley there may be only the fit's, and the electrons' masses and coefficients may be well off. Valleys with a barrier of under 15 meV between them count as one.", "The electrons are so heavy that their band is probably the f band of U, so these values are unreliable.", "The values without an axis are for grains of all orientations side by side. It can conduct under 5% as well along a as it does at best, so the coefficient there is of little use.", "The highest power factor is sought among the dopings of 10¹⁷ to 10²¹ per cm³ that give the coefficient the carriers' own sign, and leave the Fermi level within 0.5 eV of the gap. At 300, 600 and 900 K it is still rising at one of those limits."]}, "run_times": {"this_property": ["r²SCAN+SOC single point with band energies, 4 runs (28 atoms, 36 k-points): from 12 s (bands at 4 k-points) to 53 s (bands at 54 k-points) on 16 vCPUs (AMD EPYC), summing to 1.9 min.", "Gaussian-process model of a hybrid's correction to the bands, 4 runs: 1 to 3 s each on 4 vCPUs (AMD EPYC), summing to 8 s.", "HSE06+SOC single point with band energies, 6 runs (28 atoms, 18 k-points, light settings): from 6.8 min (bands at 6 k-points) to 17 min (bands at 9 k-points) on 32 vCPUs (AMD EPYC), summing to 60 min.", "BoltzTraP2, band interpolation and Boltzmann transport (28 atoms, 24 bands, 68 irreducible k-points): 6 s on 4 vCPUs (AMD EPYC).", "BoltzTraP2, band interpolation and search for valleys (28 atoms, 24 bands, 68 irreducible k-points): 2 s on 4 vCPUs (AMD EPYC).", "Together these used 32 vCPU-hours."]}}